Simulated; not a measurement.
{"formula": "SbI3Br2Cl6", "space_group": "P-1", "property": "refractive index and optical absorption", "method": {"name": "r²SCAN+rVV10 by independent particles, moved to HSE06's gap, without excitons, local fields, phonons or spin–orbit coupling", "program": "dft", "known_error": "In our tests on three crystals of molecules or rare-gas atoms the refractive index was 6 to 9% too high, partly because their relaxed cells are denser than the measured ones."}, "notes": ["If p, d or f levels of Sb and I form a band edge, spin–orbit coupling mixes them, which can brighten a weak or forbidden transition, though not one that parity forbids, and can shrink the spread between polarisations.", "The onsets rest on HSE06's gap, which is too narrow in such crystals, and leave out excitons, which lower a real edge and so take back much of that error, or reverse it. In our two tests, that gap lay 0.3 and 0.4 eV above the measured edge of absorption.", "Coordinates of k are in the reciprocal axes of the conventional cell."], "caution": "Some of these results are doubtful; see the notes after them.", "values": {"refractive_index_at_long_wavelengths": 2.18, "electronic_permittivity": 4.74, "refractive_index_at_589_nm": 2.43, "refractive_index_at_589_nm_by_polarisation": {"at 32° from b": 1.87, "at 21° from c": 2.59, "at 30° from a": 2.74}, "birefringence_at_long_wavelengths": 0.617, "birefringence_at_589_nm": 0.871, "abbe_number": null, "onset_of_direct_absorption_at_1_per_μm_eV": 2.19, "onset_above_band_gap_eV": 0.1, "onset_of_direct_absorption_at_10_per_μm_eV": 2.8, "direct_absorption_at_589_nm_per_μm": 0, "efficiency_of_an_ideal_solar_cell_0.5_μm_thick_by_direct_absorption_percent": 15.6}, "structure": {"cell": {"a": 7.147, "b": 7.251, "c": 7.714, "alpha": 88.02, "beta": 83.32, "gamma": 81.6}, "sites": [["Sb", "1a", 0, 0, 0], ["I", "1g", 0, 0.5, 0.5], ["I", "2i", 0.3345, 0.2688, 0.3292], ["Br", "2i", 0.489, 0.7509, 0.4066], ["Cl", "2i", 0.098, 0.9765, 0.6982], ["Cl", "2i", 0.1539, 0.2788, 0.0061], ["Cl", "2i", 0.2881, 0.8055, 0.0568]], "relaxed_in": "r²SCAN+rVV10", "starting_structure": "a measured one from the Crystallography Open Database"}, "ground_state": {"method": "r²SCAN+rVV10", "program": "dft", "energy_above_hull_meV_per_atom": 0, "magnetic_order": "none"}, "notes_on_the_results": {"notes": ["Every transition is moved up by 0.77 eV, which makes the least direct gap 2.11 eV, as in HSE06. That is also its band gap, to within 0.02 eV.", "The transition across r²SCAN+rVV10's least direct gap, at a point near k = (0.19, −0.08, 0.12), is weak: its Kane energy 2|p|²/m is 0.04 eV, as a mean over polarisations. The first transition at that point whose mean Kane energy is 1 eV or more lies 1.37 eV higher.", "Some polarisation reaches 1 per μm at 2.13 eV, and at 2.86 eV all of them do, a spread of 0.73 eV. The first polarisation lies at 29° from c and the last at 47° from c, 76° apart.", "Up to 9 eV, the mean ε₂, smoothed by 0.1 eV, has peaks of 6.5 at 3.4 eV, 5.4 at 4.5 eV and 3.2 at 7.4 eV.", "The mean index rises by 0.2126 from 656 to 486 nm, for an Abbe number of 6.7, which doesn't count, since the crystal absorbs at or near those wavelengths.", "Sunlight (AM1.5G) offers 12.6 mA/cm² above the band gap of 2.09 eV, of which a film 500 nm thick on a mirror, with no reflection at its front, absorbs 9.5. With only the radiative loss of a perfect absorber with that gap, a film's efficiency would be 15.6%.", "Spin–orbit coupling, which is left out, narrows the least direct gap by 0.07 eV, and may move the onsets by as much. The absorption at 589 nm could then be much stronger.", "The remaining notes are on the crystal's structure and ground state.", "In our tests on crystals of molecules, so narrow a gap in r²SCAN+rVV10 was typically 25 to 40% narrower than HSE06's, which may itself be too narrow."]}, "run_times": {"this_property": ["HSE06 single point with band energies (12 atoms, 48 k-points, bands at 7 k-points): 25 s on 32 vCPUs (Intel Xeon).", "r²SCAN+rVV10 single point with independent-particle optics (12 atoms, 48 k-points, 129 bands, k·p interpolation between the k-points): 28 s on 16 vCPUs (AMD EPYC).", "r²SCAN+rVV10 single point with independent-particle optics (12 atoms, 48 k-points, 1 k-point for the optics, 20 empty bands): 15 s on 16 vCPUs (AMD EPYC).", "Together these used 25 vCPU-minutes."]}}